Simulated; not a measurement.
{"formula": "Ca3SiO", "space_group": "Pm-3m", "property": "elastic stiffness", "method": {"name": "r²SCAN, from the stresses under strains of about 1% with the atoms relaxed, at 0 K", "program": "dft", "known_error": "In our tests of r²SCAN on semiconductors and insulators without moments, the bulk modulus was typically 6% from the measured one (167 crystals), and the shear modulus 4%, mostly too high (57)."}, "notes": ["The constants are the independent ones, in Voigt's notation.", "The first three moduli are a polycrystal's, as Hill's means of Reuss's and Voigt's bounds, and they give the sound speeds and the Debye temperature. The hydrostatic bulk modulus is a single crystal's, in the limit of zero pressure. The minimum conductivity is Cahill's estimate of what vibrations alone would carry in the same solid fully disordered, at high temperature, and isn't the crystal's.", "An elastically stable crystal can still have unstable vibrations."], "caution": "The crystal's structure or ground state is in some doubt; see the notes after the results.", "values": {"bulk_modulus_GPa": 66.1, "shear_modulus_GPa": 56.2, "young_modulus_GPa": 131, "poisson_ratio": 0.17, "elastically_stable": true, "elastic_constants_GPa": {"C11": 143, "C12": 27.6, "C44": 55.2}, "density_g_per_cm3": 2.64, "hydrostatic_bulk_modulus_GPa": 66.1, "bulk_modulus_bounds_GPa": [66.1, 66.1], "shear_modulus_bounds_GPa": [56.1, 56.2], "universal_anisotropy_index": 0.01, "bulk_over_shear_modulus": 1.18, "young_moduli_along_x_y_z_GPa": [134, 134, 134], "linear_compressibilities_along_x_y_z_per_TPa": [5.05, 5.05, 5.05], "longitudinal_sound_speed_km_per_s": 7.31, "transverse_sound_speed_km_per_s": 4.62, "mean_sound_speed_km_per_s": 5.08, "debye_temperature_K": 551, "minimum_lattice_thermal_conductivity_W_per_m_K": 1.2}, "structure": {"cell": {"a": 4.696}, "sites": [["Ca", "3c", 0, 0.5, 0.5], ["Si", "1a", 0, 0, 0], ["O", "1b", 0.5, 0.5, 0.5]], "relaxed_in": "r²SCAN", "starting_structure": "a calculated one from the Open Quantum Materials Database"}, "ground_state": {"method": "r²SCAN", "program": "dft", "energy_above_hull_meV_per_atom": 0, "magnetic_order": "none"}, "notes_on_the_results": {"notes": ["The remaining notes are on the crystal's structure and ground state.", "In r²SCAN, a gap as narrow as this crystal's is often half the real one, or less."]}, "run_times": {"this_property": ["r²SCAN relaxation in a fixed cell for the elastic constants, 2 runs (5 atoms, 15×15×15 k-mesh, 1 step): 14 to 15 s each on 16 vCPUs (AMD EPYC)."]}}